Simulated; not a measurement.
{"formula": "Y4Pd5Pt", "space_group": "C2/m", "property": "optical response and colour of a metal", "method": {"name": "r²SCAN", "program": "dft", "known_error": "In our tests on 21 metals, its reflectance near 633 nm missed the measured one by 4 percentage points in the median, but by 19 to 28 in copper, TiN and AuAl₂, and in an earlier test by 38 in VN."}, "notes": ["The spectrum is that of independent particles, without local fields or spin–orbit coupling. The free electrons' damping isn't calculated, but taken as 0.1 eV. The transitions between bands are smeared by 0.1 eV, and their lifetimes, which would smooth peaks and dips, are left out.", "A reflectance is a flat surface's at normal incidence, and the colour is that of its mirror reflection in daylight. They and ε are means over polarisations. The film is free-standing and has that mean ε, and the sunlight is AM1.5G. The sphere is far smaller than the wavelength, and a value for a range is a mean over photon energy.", "The lowest plasmon is taken as the first energy at which ε₁ rises through zero with an ε₂ under 2, or under 5 if that zero is sharp. The strongest peak of energy loss can lie far higher. Over 8 eV ε₁ often grazes zero, so the plasmon can be many eV wide, and another zero could have counted. Its energy hasn't been tested against measurement."], "structure": {"cell": {"a": 16.404, "b": 4.458, "c": 5.639, "beta": 98.89}, "sites": [["Y", "4i", 0.1704, 0, 0.8243], ["Y", "4i", 0.3932, 0, 0.6948], ["Pd", "2a", 0, 0, 0], ["Pd", "4i", 0.2345, 0, 0.3436], ["Pd", "4i", 0.4362, 0, 0.2155], ["Pt", "2c", 0, 0, 0.5]], "relaxed_in": "r²SCAN", "starting_structure": "a calculated one from the Alexandria database"}, "values": {"unscreened_plasma_energy_of_free_electrons_eV": 3.56, "least_unscreened_plasma_energy_over_polarisations_eV": 3.1, "polarisation_of_plasmon_and_onset": "in the direction in which the crystal conducts best", "lowest_plasmon_eV": 10.47, "interband_onset_eV": null, "reflectance_percent": {"450 nm": 46, "550 nm": 46, "633 nm": 53, "650 nm": 54}, "permittivity_at_633_nm": {"ε1": -3.1, "ε2": 14}, "interband_ε2": {"0.5 eV": 72, "0.75 eV": 43, "1 eV": 36, "1.25 eV": 26, "1.5 eV": 20, "2 eV": 14, "3 eV": 11, "5 eV": 6.6}, "plasmonic_quality_−ε1/ε2_at_633_nm": 0.22, "colour_CIELAB": {"L*": 74, "a*": 3, "b*": 1, "C*": 4}, "sunlight_absorbed_by_an_opaque_piece_percent": 43, "daylight_through_a_10_nm_film_percent": 33, "width_of_hyperbolic_range_eV": 0.0, "absorption_of_a_small_sphere_in_water_um2_per_um3": {"400 to 700 nm": 19, "700 to 1350 nm": 6.1}, "mean_interband_ε2_from_800_to_2500_nm": 37}, "ground_state": {"method": "r²SCAN", "program": "dft", "energy_above_hull_meV_per_atom": 53, "magnetic_order": "none"}, "notes_on_the_results": {"notes": ["The free electrons' plasma energy is 3.56 eV (3.9 along b, 3.6 at 15° from a and 3.1 at 24° from c). The plasmon is given for light polarised in the direction in which the crystal conducts best. That polarisation's ε₁ first rises through zero at 2.27 eV, but with an ε₂ of 12 that is too damped to count as a plasmon. The lowest zero that is sharp, or has little loss, is the plasmon at 10.47 eV.", "For light polarised in the direction in which the crystal conducts best, the ε₂ of the transitions between bands is already over 1 at 0.3 eV, the lowest energy that is looked at, so no onset is given. A clear window, in which it stays under 1 just above the plasmon, is looked for only where the plasmon lies under 5 eV.", "At 633 nm, by axis, ε is −4.9 + 13i along b, −3.9 + 18i along c and −0.50 + 12i perpendicular to the bc plane. Depending on the polarisation, the reflectance runs from 46 to 57%, a contrast of 11 points.", "The absorption of a small sphere of it in water has no strong, clear peak between 0.5 and 5 eV, but rises to 75 μm² per μm³ by 5 eV. The sphere's plasmon needs ε₁ near −3.5 and a small ε₂.", "From 2.03 eV to 4.12 eV, ε₁ is negative for one polarisation and positive for another, and that is the widest of several such stretches. But to count as hyperbolic it has to be larger in size than ε₂ in both, and no such range is 0.05 eV wide. Within that stretch it comes nearest at 3.52 eV, where ε is −2.8 + 9.7i at 8° from c and 2.8 + 11i nearly perpendicular to the bc plane."]}, "run_times": {"this_property": ["r²SCAN single point with independent-particle optics (10 atoms, 288 k-points, 187 bands, k·p interpolation between the k-points): 1.9 min on 4 vCPUs (AMD EPYC)."]}}